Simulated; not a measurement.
{"material": "amorphous SiO₂/largely crystalline HfO₂ with an oxide layer of 75% Gd and 25% Mg", "family": "dipole layers between amorphous silica and largely crystalline hafnia", "design": {"dopant": "Gd", "codopant": "Mg", "share": 25}, "added_cations_1e14_per_cm2": {"Gd": 5.44, "Mg": 1.81}, "method": "Learned potentials made this structure. NEP89 quenched the two films, and PET-MAD relaxed them, and then, with every mass set to 25 u, melted the middle of the stack at 5000 K, held it at 3200 K for 4.5 ps, cooled it to 1400 K in 9 ps and then to 100 K, and relaxed it. r²SCAN in VASP at 420 eV (PAW, Γ point, dipole correction) then relaxed it for up to 12 steps, towards 0.12 eV/Å. Atoms tagged 0 stayed where the potentials put them, and those tagged 2 moved as one body. A threshold shift is the vacuum step of a blank, which is the same stack with a layer of HfO₂, less this stack's. The learned potential is poor for open 4f shells, so it melted Y in place of Gd, and only the DFT relaxation tells the two apart. There Gd is trivalent, with its 4f electrons held in the core, so their levels are left out of the gap. Our DFT code has no PAW file of Eu, Gd or Yb with 4f in the core, so VASP calculated these cells. The undoped ones are our DFT code's.", "check_against_measurements": "This method missed its check: for six elements, differences between mean shifts were 0.32 V off, where 0.25 was allowed and predicting no change gives 0.44. That supports a large change's direction, and not its size. The other quantities are unchecked. Measured with Gd alone, in other stacks: about −0.35 V from a cap of unknown dose, though +0.11 V without the gate's silicon overlayer (Caraveo-Frescas et al., Applied Physics Letters, 2012).", "limits": "There is no silicon channel, gate metal or fixed charge, and the layer was put at the interface by hand. The potentials have no explicit long-range electrostatics. PET-MAD's energies favour large dipoles more than r²SCAN's do, so it probably exaggerates differences between layers. The slab's free faces can set its gap. The melt's height is fixed by an assumed volume for each oxide, which the added thickness mostly repeats.", "note": "This is one small glass. Its step scatters from glass to glass by 0.6 to 1.2 V, depending on the layer, so only the mean of many is a prediction. A state's shares are of its weight inside VASP's PAW spheres, and another division would give other shares.", "zero_of_the_shifts": "The blank only adds HfO₂ to HfO₂, which should shift nothing, yet its vacuum step lies 0.26 ± 0.05 V from that of the stack with no layer, for an unknown cause. So the zero of these shifts is unsure by about that much, and those from the blank were mostly more negative than the measured ones.", "threshold_shift_of_all_cells_V": {"mean": -0.456, "standard_error": 0.075, "cells": 126, "mean_from_the_stack_with_no_layer": -0.186}, "r2SCAN": {"vacuum_step_hafnia_less_silica_eV": -1.155, "slab_gap_eV": 4.237, "highest_filled_state_shares": {"O": 0.94, "Si": 0.0, "Hf": 0.06, "Mg": 0.0, "Gd": 0.0}, "lowest_empty_state_shares": {"O": 0.21, "Si": 0.01, "Hf": 0.26, "Mg": 0.01, "Gd": 0.51}, "threshold_shift_V": -0.49, "largest_force_left_eV_per_angstrom": 0.237, "dopants": {"Gd": {"effective_coordination_number": 5.05, "oxygen_bond_angstrom": 2.274, "share_of_its_oxygens_on_Si": 0.5, "share_of_its_oxygens_on_Hf": 0.54}, "Mg": {"effective_coordination_number": 3.46, "oxygen_bond_angstrom": 1.979, "share_of_its_oxygens_on_Si": 0.43, "share_of_its_oxygens_on_Hf": 0.43}}, "Si_O_Si_bridges": 41, "oxygens_on_one_Si": 14, "O_O_bonds": 0}, "structure_from_the_learned_potentials": {"cell_angstrom": [10.5, 10.5, 29.0], "elements": "O O O O O O Si Si Si O O O Si O Si Si Si Si O O O O O Si O O O Si O O Si O O O Si O O O Si O O Si O O O O O Si Si O Si O O O O O Si O O Si O Si O Si Si Si O O Si O O O O Hf Hf O Hf Hf O O Hf O O O Hf O O O O O O O Hf O Hf O O O O O Hf Hf O O O Hf Hf Hf O Hf O Hf O O O Hf O Hf O O O O O Hf O O O O O Hf O O Hf O Hf O O O Hf O O Hf Hf O O O O Mg Gd Gd O Gd O O O Gd O Gd O Gd Mg O O", "tags": "1100110000001101000110000111010110110110110000010000101110000101010101111222211212222121212221212122212221121111211212122121111222121111111122121111111111111111111", "positions_angstrom": [[1.576, 3.315, 11.405], [3.22, 4.686, 10.086], [2.245, 6.961, 5.953], [9.739, 0.756, 5.167], [0.412, 1.159, 10.972], [6.753, 10.156, 10.3], [4.377, 3.445, 6.735], [8.325, 4.834, 6.515], [2.793, 5.748, 6.882], [3.972, 4.904, 6.102], [1.731, 2.239, 8.805], [9.006, 8.667, 5.494], [6.828, 7.876, 16.738], [3.75, 7.574, 13.348], [6.05, 4.673, 8.743], [7.746, 10.091, 11.556], [5.438, 9.182, 6.571], [8.047, 7.608, 6.292], [8.058, 1.578, 6.938], [4.172, 2.594, 11.576], [3.503, 7.082, 10.857], [2.16, 9.079, 7.704], [0.265, 2.458, 6.743], [9.608, 6.411, 8.526], [4.755, 3.789, 8.295], [7.24, 4.082, 9.749], [3.489, 4.939, 12.623], [0.136, 10.048, 11.124], [3.973, 8.956, 5.896], [8.824, 4.313, 11.963], [6.451, 1.424, 6.815], [8.134, 0.985, 12.3], [1.618, 3.523, 14.363], [10.213, 9.863, 7.374], [8.734, 4.355, 10.384], [9.906, 3.304, 9.791], [1.187, 9.284, 5.296], [5.486, 5.976, 9.506], [4.204, 0.939, 11.727], [9.506, 5.06, 7.628], [9.301, 5.882, 10.01], [3.171, 3.82, 11.431], [5.422, 9.258, 8.214], [1.712, 4.614, 7.353], [3.032, 2.526, 6.621], [6.487, 8.022, 6.165], [5.645, 2.652, 6.103], [3.878, 6.105, 9.634], [9.346, 2.083, 6.077], [3.34, 6.514, 8.194], [2.411, 8.58, 6.168], [6.914, 4.845, 7.362], [7.362, 8.938, 12.653], [8.411, 7.38, 7.9], [0.888, 9.38, 9.865], [9.121, 9.61, 10.848], [0.758, 2.498, 10.141], [0.404, 7.352, 8.297], [8.251, 6.157, 5.578], [1.647, 2.975, 7.376], [6.047, 0.08, 6.012], [3.057, 6.537, 12.328], [5.942, 1.275, 8.348], [8.383, 1.564, 13.808], [10.173, 9.781, 5.753], [5.573, 10.492, 9.271], [8.738, 3.546, 5.593], [4.286, 0.342, 10.197], [0.667, 8.96, 8.318], [5.408, 0.378, 12.628], [1.454, 6.487, 12.585], [9.914, 4.967, 15.14], [4.946, 4.008, 15.513], [1.934, 4.43, 22.301], [8.931, 4.424, 22.307], [0.182, 0.288, 22.009], [0.187, 7.013, 23.402], [7.231, 2.994, 19.661], [5.416, 7.004, 16.884], [7.185, 5.539, 22.022], [0.028, 3.196, 15.905], [7.185, 0.29, 22.016], [5.436, 5.869, 23.833], [0.166, 3.01, 21.818], [3.683, 1.76, 23.402], [5.443, 1.871, 19.632], [1.932, 0.62, 23.819], [3.945, 9.47, 17.512], [5.431, 3.058, 23.787], [8.747, 2.56, 16.496], [1.942, 8.313, 23.765], [3.701, 8.262, 21.814], [0.178, 1.761, 23.401], [3.284, 1.214, 18.328], [3.692, 7.015, 23.402], [1.249, 1.367, 15.898], [8.938, 8.31, 23.779], [8.954, 9.51, 20.17], [1.938, 5.873, 23.825], [1.926, 3.06, 23.768], [5.438, 9.675, 22.298], [10.418, 0.533, 19.715], [8.934, 0.615, 23.827], [3.687, 0.29, 22.007], [5.442, 8.311, 23.777], [5.274, 5.448, 18.525], [3.351, 7.635, 16.85], [5.437, 4.424, 22.31], [0.0, 10.453, 17.821], [5.164, 0.269, 18.411], [8.189, 7.132, 17.123], [6.508, 3.081, 16.075], [5.429, 0.615, 23.825], [0.422, 4.323, 17.486], [3.429, 6.829, 18.729], [7.181, 1.761, 23.409], [5.386, 4.303, 20.201], [8.933, 9.674, 22.3], [10.079, 7.915, 15.027], [8.94, 5.868, 23.831], [3.691, 3.011, 21.821], [6.517, 6.728, 19.429], [3.689, 5.537, 22.017], [1.737, 7.641, 19.563], [6.753, 4.083, 17.935], [5.636, 9.623, 20.075], [8.505, 1.489, 19.189], [8.925, 3.058, 23.785], [7.179, 3.008, 21.824], [1.936, 9.679, 22.294], [0.915, 2.198, 19.328], [0.184, 5.536, 22.016], [3.564, 2.914, 19.579], [2.121, 4.364, 20.236], [0.298, 4.173, 19.464], [8.873, 4.186, 20.139], [1.564, 9.661, 20.039], [6.235, 1.289, 16.983], [1.996, 10.472, 17.169], [3.82, 4.101, 18.108], [0.181, 8.261, 21.816], [7.19, 7.015, 23.409], [7.214, 8.471, 19.756], [7.191, 8.259, 21.819], [0.5, 9.734, 12.681], [9.836, 2.37, 13.841], [2.54, 9.381, 15.492], [3.207, 4.617, 14.948], [0.05, 4.69, 13.122], [1.335, 1.331, 13.656], [1.52, 8.263, 17.667], [5.387, 9.04, 13.598], [2.391, 6.41, 15.597], [7.174, 2.493, 14.296], [6.793, 8.484, 15.231], [1.418, 8.198, 14.071], [0.348, 6.35, 19.147], [10.26, 6.518, 16.755], [2.876, 0.511, 12.498], [8.445, 0.509, 17.045], [8.551, 8.849, 14.282], [8.593, 0.252, 14.804], [6.857, 9.237, 17.765]]}, "structure_after_r2SCAN": {"cell_angstrom": [10.5, 10.5, 29.0], "elements": "O O O O O O Si Si Si O O O Si O Si Si Si Si O O O O O Si O O O Si O O Si O O O Si O O O Si O O Si O O O O O Si Si O Si O O O O O Si O O Si O Si O Si Si Si O O Si O O O O Hf Hf O Hf Hf O O Hf O O O Hf O O O O O O O Hf O Hf O O O O O Hf Hf O O O Hf Hf Hf O Hf O Hf O O O Hf O Hf O O O O O Hf O O O O O Hf O O Hf O Hf O O O Hf O O Hf Hf O O O O Mg Gd Gd O Gd O O O Gd O Gd O Gd Mg O O", "tags": "1100110000001101000110000111010110110110110000010000101110000101010101111222211212222121212221212122212221121111211212122121111222121111111122121111111111111111111", "positions_angstrom": [[1.48, 3.308, 11.349], [3.141, 4.702, 10.034], [2.245, 6.961, 5.953], [9.739, 0.756, 5.167], [0.265, 1.143, 10.86], [6.699, 10.115, 10.247], [4.377, 3.445, 6.735], [8.325, 4.834, 6.515], [2.793, 5.748, 6.882], [3.972, 4.904, 6.102], [1.731, 2.239, 8.805], [9.006, 8.667, 5.494], [6.342, 7.812, 16.656], [3.413, 7.626, 13.381], [6.05, 4.673, 8.743], [7.64, 10.009, 11.523], [5.438, 9.182, 6.571], [8.047, 7.608, 6.292], [8.058, 1.578, 6.938], [4.089, 2.656, 11.511], [3.462, 7.082, 10.876], [2.16, 9.079, 7.704], [0.265, 2.458, 6.743], [9.608, 6.411, 8.526], [4.755, 3.789, 8.295], [7.219, 4.061, 9.728], [3.272, 4.968, 12.583], [0.034, 10.049, 11.086], [3.973, 8.956, 5.896], [8.781, 4.179, 11.915], [6.451, 1.424, 6.815], [8.057, 0.91, 12.236], [1.374, 3.452, 14.508], [10.213, 9.863, 7.374], [8.714, 4.319, 10.342], [9.869, 3.302, 9.686], [1.187, 9.284, 5.296], [5.464, 5.96, 9.526], [4.142, 1.024, 11.706], [9.506, 5.06, 7.628], [9.278, 5.86, 10.003], [3.054, 3.852, 11.39], [5.422, 9.258, 8.214], [1.712, 4.614, 7.353], [3.032, 2.526, 6.621], [6.487, 8.022, 6.165], [5.645, 2.652, 6.103], [3.854, 6.108, 9.644], [9.346, 2.083, 6.077], [3.34, 6.514, 8.194], [2.411, 8.58, 6.168], [6.914, 4.845, 7.362], [7.12, 8.882, 12.593], [8.411, 7.38, 7.9], [0.838, 9.37, 9.864], [9.04, 9.489, 10.873], [0.695, 2.482, 10.097], [0.404, 7.352, 8.297], [8.251, 6.157, 5.578], [1.647, 2.975, 7.376], [6.047, 0.08, 6.012], [2.852, 6.551, 12.309], [5.942, 1.275, 8.348], [8.155, 1.467, 13.758], [10.173, 9.781, 5.753], [5.512, 10.506, 9.26], [8.738, 3.546, 5.593], [4.225, 0.369, 10.186], [0.667, 8.96, 8.318], [5.41, 0.497, 12.538], [1.232, 6.502, 12.442], [9.614, 4.94, 15.043], [4.701, 4.094, 15.579], [1.289, 4.335, 22.208], [8.286, 4.329, 22.214], [-0.463, 0.194, 21.917], [-0.458, 6.918, 23.31], [6.687, 2.838, 19.61], [4.942, 6.93, 16.81], [6.54, 5.444, 21.93], [-0.449, 3.151, 15.88], [6.54, 0.195, 21.924], [4.791, 5.775, 23.741], [-0.479, 2.915, 21.726], [3.038, 1.666, 23.31], [4.902, 1.801, 19.521], [1.287, 0.526, 23.727], [3.428, 9.489, 17.2], [4.786, 2.963, 23.694], [8.269, 2.47, 16.486], [1.297, 8.218, 23.673], [3.056, 8.168, 21.721], [-0.467, 1.667, 23.309], [2.745, 1.142, 18.367], [3.047, 6.92, 23.309], [0.79, 1.551, 16.193], [8.293, 8.216, 23.687], [8.298, 9.417, 20.094], [1.293, 5.779, 23.733], [1.281, 2.965, 23.676], [4.792, 9.58, 22.205], [9.782, 0.417, 19.662], [8.289, 0.52, 23.734], [3.042, 0.195, 21.915], [4.797, 8.217, 23.684], [4.853, 5.291, 18.346], [2.934, 7.563, 16.949], [4.792, 4.33, 22.217], [-0.564, 10.301, 17.792], [4.602, 0.222, 18.308], [7.711, 7.08, 17.021], [6.182, 2.962, 15.982], [4.784, 0.52, 23.732], [-0.181, 4.293, 17.485], [2.964, 6.786, 18.753], [6.536, 1.666, 23.316], [4.735, 4.226, 20.076], [8.288, 9.58, 22.207], [9.681, 7.799, 14.922], [8.295, 5.773, 23.738], [3.046, 2.916, 21.728], [5.988, 6.609, 19.304], [3.044, 5.442, 21.925], [1.236, 7.588, 19.539], [6.293, 3.924, 17.901], [4.994, 9.541, 19.967], [7.899, 1.366, 19.134], [8.28, 2.964, 23.692], [6.534, 2.913, 21.731], [1.29, 9.584, 22.201], [0.157, 2.107, 19.243], [-0.462, 5.441, 21.924], [3.068, 2.924, 19.489], [1.526, 4.209, 20.141], [-0.318, 4.086, 19.421], [8.255, 4.104, 20.083], [0.966, 9.585, 20.001], [5.704, 1.206, 16.871], [1.426, 10.483, 17.187], [3.25, 4.075, 17.934], [-0.464, 8.166, 21.724], [6.544, 6.92, 23.316], [6.58, 8.378, 19.685], [6.546, 8.165, 21.726], [0.43, 9.78, 12.634], [9.615, 2.233, 13.933], [1.713, 9.838, 15.295], [2.815, 4.499, 15.41], [-0.008, 4.631, 13.09], [1.226, 1.146, 13.91], [1.101, 8.241, 17.64], [5.074, 9.125, 13.474], [1.993, 6.393, 15.666], [6.901, 2.369, 14.228], [6.368, 8.479, 15.18], [1.061, 8.151, 14.032], [-0.128, 6.303, 19.139], [9.827, 6.465, 16.719], [2.887, 0.572, 12.603], [7.922, 0.344, 16.944], [8.15, 8.716, 14.264], [8.263, 0.128, 14.742], [6.287, 9.141, 17.716]]}, "run_times": ["melt and quench of 2 cells with the learned potential PET-MAD, 64 runs (163 atoms): 2,871 to 4,697 s each on 4 vCPUs (AMD EPYC).", "r²SCAN relaxation in VASP, 126 runs (163 atoms): 988 to 4,144 s each on 16 vCPUs (AMD EPYC, Intel Xeon).", "HSE06 single point in VASP, 4 runs (163 atoms): 1,244 to 1,640 s each on 16 vCPUs (AMD EPYC, Intel Xeon)."]}